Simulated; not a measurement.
{"formula": "Tl2Se3", "space_group": "C2/c", "property": "infrared spectrum", "method": {"name": "r²SCAN+rVV10, from the harmonic vibrations at Γ and the Born charges, with the response to a field in r²SCAN", "program": "dft", "known_error": "In our tests of r²SCAN on 200 measured infrared and Raman lines of 41 crystals, half of the frequencies were within 1.6% and nine in ten within 7%, soft ones worst, but no intensity was compared with a measurement."}, "notes": ["By symmetry, the optical modes are 7Ag + 8Bg, seen in Raman spectra alone; and 6Au + 6Bu, seen in infrared spectra alone.", "Only a few kinds of bond are examined in naming a mode's motion, so it may also stretch others.", "The lines are at their harmonic, transverse frequencies, and a negative one is imaginary. Stability away from Γ wasn't calculated. Intensities are areas, averaged over directions and for a mole of the formula as it's written. A relative one has the largest as 100, and is null where symmetry forbids the line. Brackets give the direction of the field that is absorbed. Only the main shares of the kinetic energy are given.", "The values leave out spin–orbit coupling.", "The remaining notes are on the crystal's structure and ground state.", "Without spin–orbit coupling, a narrow gap in r²SCAN+rVV10 of a compound of Sb, Te, Hg or Tl can be too wide as well as too narrow."], "caution": "Some of these results are doubtful; see the notes after them.", "values": {"infrared_active_lines": 12, "strongest_line_cm-1": null, "as_calculated_for_the_unstable_structure": {"strongest_line_cm-1": null, "its_intensity_km_per_mol": null, "total_intensity_km_per_mol": 1348, "highest_polar_longitudinal_frequency_cm-1": 155, "lines": [{"frequency_cm-1": -36, "symmetry": "Bu (⊥ b)", "relative_intensity": 100, "raman_active": false, "kinetic_energy": "Se 81%, Tl 19%", "motion": "stretches Se–Se"}, {"frequency_cm-1": 14, "symmetry": "Bg", "relative_intensity": null, "raman_active": true, "kinetic_energy": "Tl 93%"}, {"frequency_cm-1": 22, "symmetry": "Bu (⊥ b)", "relative_intensity": 4, "raman_active": false, "kinetic_energy": "Tl 80%, Se 20%"}, {"frequency_cm-1": 30, "symmetry": "Au (∥ b)", "relative_intensity": 2, "raman_active": false, "kinetic_energy": "Tl 92%"}, {"frequency_cm-1": 32, "symmetry": "Bg", "relative_intensity": null, "raman_active": true, "kinetic_energy": "Tl 96%"}, {"frequency_cm-1": 37, "symmetry": "Ag", "relative_intensity": null, "raman_active": true, "kinetic_energy": "Tl 91%"}, {"frequency_cm-1": 38, "symmetry": "Bu (⊥ b)", "relative_intensity": 4, "raman_active": false, "kinetic_energy": "Se 65%, Tl 35%"}, {"frequency_cm-1": 40, "symmetry": "Au (∥ b)", "relative_intensity": 2, "raman_active": false, "kinetic_energy": "Se 63%, Tl 37%"}, {"frequency_cm-1": 46, "symmetry": "Ag", "relative_intensity": null, "raman_active": true, "kinetic_energy": "Tl 97%"}, {"frequency_cm-1": 47, "symmetry": "Bg", "relative_intensity": null, "raman_active": true, "kinetic_energy": "Tl 87%"}, {"frequency_cm-1": 53, "symmetry": "Ag", "relative_intensity": null, "raman_active": true, "kinetic_energy": "Tl 87%"}, {"frequency_cm-1": 63, "symmetry": "Au (∥ b)", "relative_intensity": 0, "raman_active": false, "kinetic_energy": "Tl 70%, Se 30%"}, {"frequency_cm-1": 71, "symmetry": "Au (∥ b)", "relative_intensity": 39, "raman_active": false, "kinetic_energy": "Se 63%, Tl 37%"}, {"frequency_cm-1": 71, "symmetry": "Bu (⊥ b)", "relative_intensity": 45, "raman_active": false, "kinetic_energy": "Se 77%, Tl 23%", "motion": "stretches Se–Se"}, {"frequency_cm-1": 78, "symmetry": "Bg", "relative_intensity": null, "raman_active": true, "kinetic_energy": "Se 97%", "motion": "stretches Se–Se"}, {"frequency_cm-1": 84, "symmetry": "Bu (⊥ b)", "relative_intensity": 3, "raman_active": false, "kinetic_energy": "Se 86%"}, {"frequency_cm-1": 91, "symmetry": "Ag", "relative_intensity": null, "raman_active": true, "kinetic_energy": "Se 77%, Tl 23%"}, {"frequency_cm-1": 92, "symmetry": "Bg", "relative_intensity": null, "raman_active": true, "kinetic_energy": "Se 92%", "motion": "stretches Se–Se"}, {"frequency_cm-1": 103, "symmetry": "Bg", "relative_intensity": null, "raman_active": true, "kinetic_energy": "Se 89%"}, {"frequency_cm-1": 107, "symmetry": "Au (∥ b)", "relative_intensity": 0, "raman_active": false, "kinetic_energy": "Se 99%"}, {"frequency_cm-1": 112, "symmetry": "Ag", "relative_intensity": null, "raman_active": true, "kinetic_energy": "Se 98%"}, {"frequency_cm-1": 139, "symmetry": "Bu (⊥ b)", "relative_intensity": 21, "raman_active": false, "kinetic_energy": "Se 98%"}, {"frequency_cm-1": 143, "symmetry": "Au (∥ b)", "relative_intensity": 0, "raman_active": false, "kinetic_energy": "Se 100%"}, {"frequency_cm-1": 148, "symmetry": "Bg", "relative_intensity": null, "raman_active": true, "kinetic_energy": "Se 98%"}, {"frequency_cm-1": 158, "symmetry": "Ag", "relative_intensity": null, "raman_active": true, "kinetic_energy": "Se 100%"}, {"frequency_cm-1": 243, "symmetry": "Ag", "relative_intensity": null, "raman_active": true, "kinetic_energy": "Se 100%", "motion": "stretches Se–Se"}, {"frequency_cm-1": 245, "symmetry": "Bg", "relative_intensity": null, "raman_active": true, "kinetic_energy": "Se 100%", "motion": "stretches Se–Se"}]}}, "structure": {"cell": {"a": 12.503, "b": 6.338, "c": 7.442, "beta": 110.74}, "sites": [["Tl", "8f", 0.1104, 0.1724, 0.4719], ["Se", "4e", 0, 0.644, 0.25], ["Se", "8f", 0.1869, 0.3373, 0.0648]], "relaxed_in": "r²SCAN+rVV10", "starting_structure": "a calculated one from the Materials Project"}, "ground_state": {"method": "r²SCAN+rVV10", "program": "dft", "energy_above_hull_meV_per_atom": 36, "magnetic_order": "none"}, "notes_on_the_results": {"notes": ["The mode at 36i cm⁻¹ would give the strongest line if its frequency were real. No line or strength counts as a value, since the structure is unstable.", "The Born charges, as means over directions and each element's atoms, are 2.46 for Tl and −1.64 for Se. A line's dipole needn't follow from the mean Born charges, since their principal values run from 1.71 to 3.45 for Tl and from −4.42 to 5.02 for Se.", "An imaginary frequency means that in r²SCAN+rVV10 the crystal would distort along that vibration. Moving the atoms along the vibration at 36i cm⁻¹ would lower the space group to Cc.", "The remaining notes are on the crystal's structure and ground state.", "Learned potentials relaxed some other structures of this formula and put them higher, and DFT didn't calculate them, so one may still be lower."]}, "run_times": {"this_property": ["r²SCAN+rVV10 finite-difference Γ-point phonons with their ground state, 2 runs (10 atoms): 2.6 min (96 k-points) and 9.7 min (324 k-points) on 16 vCPUs (Intel Xeon).", "r²SCAN DFPT permittivity and Born charges with their ground state (10 atoms, 96 k-points, 294-point k-mesh for the density and further k-points of its own for the field's response): 1.8 min on 16 vCPUs (AMD EPYC).", "Together these used 3.8 vCPU-hours."]}}